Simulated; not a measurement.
{"material": "ZrO2 with La on 6.25% of the cation sites and compensating vacancies on 1.56% of the O sites, as a (001) film at +1% biaxial strain", "series": ["Fluorite oxides with 2 La on cation sites and 1 anion vacancy, in a cell of 32 formula units, as a (001) film at +1% strain: the host changes", "ZrO2 with 2 X on cation sites and 1 anion vacancy, in a cell of 32 formula units, as a (001) film at +1% strain: the element X changes", "ZrO2 with 2 La on cation sites and 1 anion vacancy, in a cell of 32 formula units, as a (001) film: the strain changes"], "method": "Plane-wave PAW DFT in our DFT code, with static nuclei, in a neutral periodic cell of 32 formula units, Zr30La2O63. Structures were searched with the learned potential PET-MAD, which also proposed the steps, and relaxed on r²SCAN+rVV10's forces at the k-point (¼, ¼, ¼). Values in r²SCAN, PBEsol and LDA are each relaxed again in that functional, on its own lattice, and HSE06's are single points on the r²SCAN+rVV10 structures. Energies, gaps and charges are taken on four k-points that include Γ, after a search for lower electronic states, which also tries spin in the main method, and in the others if the gap is narrow. A gap is between the last filled and the first empty level there, a defect's included. The smooth cutoff is centred at 570 eV, or 510 eV in HSE06. The film is a bulk cell with no surfaces, whose plane is held at this strain from the same composition's stress-free polar phase (positive is tensile). It can stretch and shear out of that plane. The polar phase's long axis is a, its polar and spacer layers alternate along b, and its polar axis is c. Space groups are those of the pure oxides. Each phase was tested for a plateau by relaxing its atoms further, towards 0.001 eV/Å, and then its cell if they moved, and any fall of over 0.5 meV per formula unit was kept. The cations are in one fixed quasi-random arrangement. Coordinations are Hoppe's effective ones, with their weighted bond lengths. PET-MAD tried each compensating vacancy or guest anion on each site in turn, separately in each stress-free phase. The search for the tetragonal phase leans against forms in which Hf and Zr lose their eighth bond, and of two searches for a sevenfold phase, one that keeps it whole is preferred to one that half collapses. Each rival phase is clamped to the same plane, in the lowest of the orientations that fit it best. The polar phase has the film's named orientation, and is listed again in its own lowest one, which is the fair match for its rivals. Lattices are in the first one's axes. The orientations that are tried follow the pure phase's shape and symmetry, so with dopants or vacancies an untried one can lie lower. The other methods keep the main one's orientations, which needn't be their lowest, as the functionals differ in how far they favour a denser one. A phase that wasn't found may last in an orientation that fits less well. Two cells' levels are lined up by the mean electrostatic potential at their O atoms. There is no vibrational, surface or interface energy.", "known_errors": ["The checks against measurements give mean differences, for r²SCAN+rVV10 unless another method is named. Our marks were set beforehand. A value's is in brackets, and changes between compositions or stresses have to be within 50% of their size, with 80% going the right way.", "The polar phase's lattice constants, against measured ones of HfO2 with Ce, Y or Zr and of ZrO2: 0.6% off on 16 values (mark 1%). This met our marks.", "The HSE06 gap, against a film of Hf0.5Zr0.5O2: 6% too high on 1 value (mark 10%). This met our marks.", "The tetragonal phase's energy over the monoclinic's at 0 K, against the heats of that change in hot HfO2 and ZrO2: 28% too high on 2 values (mark 30%); the change is 98% off. This missed our marks.", "Whether the dopants with which one lab found a high remanent polarisation (Y, La, Sr, Ba, Nd, Sm and Er) favour polar over monoclinic HfO2, at 6.25%, more than those with a low one (Al, Ga, In, Mg, Co and Ni): 42 of 42 pairs go the right way. This met our marks. The order within either group wasn't tested.", "Which way HfO2's phases move with more Y, Sr, Ba, Mg or Ce, against experiment: 5 of 6 go the right way. This met our marks. The wrong one is Mg's.", "Other dopants weren't checked, nor the effects of vacancies or strain.", "VASP's r²SCAN+rVV10 differs by 6% on 23 energies (of 36 meV per formula unit on average).", "In undoped crystals, on 33 energies (of 47 meV per formula unit on average), the differences from the RPA are 6% for r²SCAN+rVV10, 33% for r²SCAN, 13% for PBEsol, 35% for LDA and 50% for HSE06.", "A doped cell's stress-free phases are searched twice, the second time harder. So a lower form may remain.", "Another quasi-random arrangement of the dopants changed 84 energies between phases by 24% on average, and 28 meV per formula unit at most."], "energy_over_the_polar_phase_meV_per_formula_unit": {"monoclinic (P2₁/c)": {"r²SCAN+rVV10": -10.4, "r²SCAN": -20.9, "PBEsol": -26.9, "LDA": -16.7, "HSE06": -30.1, "methods_agree_on_the_sign": "yes"}, "antipolar orthorhombic (Pbca)": {"r²SCAN+rVV10": -9.5, "r²SCAN": -4.2, "PBEsol": -7.3, "LDA": -10.5, "HSE06": -1.2, "methods_agree_on_the_sign": "too close to tell"}, "best-oriented polar": {"r²SCAN+rVV10": -5.3, "r²SCAN": -5.1, "PBEsol": -4.9, "LDA": -5.0, "HSE06": -5.4, "methods_agree_on_the_sign": "yes"}}, "lowest_of_these": {"r²SCAN+rVV10": "monoclinic or antipolar (within 2 meV)", "r²SCAN": "monoclinic", "PBEsol": "monoclinic", "LDA": "monoclinic", "HSE06": "monoclinic"}, "changes": {"from": "ZrO2 with La on 6.25% of the cation sites and compensating vacancies on 1.56% of the O sites, as a (001) film at 0% biaxial strain", "the monoclinic (P2₁/c) phase's energy over that of the polar phase in the film's named orientation, in meV per formula unit": {"r²SCAN+rVV10": -3.7, "r²SCAN": -2.6, "PBEsol": -4.8, "LDA": -6.2, "HSE06": -3.4, "methods_agree_on_the_sign": "yes"}, "the antipolar orthorhombic (Pbca) phase's energy over that of the polar phase in the film's named orientation, in meV per formula unit": {"r²SCAN+rVV10": -4.3, "r²SCAN": -3.1, "PBEsol": -4.2, "LDA": -5.1, "HSE06": -2.7, "methods_agree_on_the_sign": "yes"}, "the best-oriented polar phase's energy over that of the polar phase in the film's named orientation, in meV per formula unit": {"r²SCAN+rVV10": -5.3, "r²SCAN": -5.1, "PBEsol": -4.9, "LDA": -5.0, "HSE06": -5.4, "methods_agree_on_the_sign": "yes"}, "the polar phase's gap, in eV": {"r²SCAN+rVV10": -0.03, "r²SCAN": -0.02, "PBEsol": -0.02, "LDA": -0.03, "HSE06": -0.03, "methods_agree_on_the_sign": "too close to tell"}, "the polar phase's last filled and first empty levels, in eV": {"HSE06": [-0.02, -0.05]}}, "phases": {"polar orthorhombic (Pca2₁)": {"search": "PET-MAD relaxed 17 starts, of which 17 kept this phase, and r²SCAN+rVV10 refined 1.", "r²SCAN+rVV10": {"a_b_c_A": [5.353, 5.137, 5.098], "angles_deg": [89.8, 89.9, 90.0], "volume_per_cation_site_A3": 35.05, "by_element": {"La": {"coordination": 6.6, "bond_A": 2.403, "bader_charge_e": 2.14}, "Zr": {"coordination": 6.5, "bond_A": 2.149, "bader_charge_e": 2.69}, "O": {"coordination": 3.3, "bond_A": 2.155, "bader_charge_e": -1.35}}, "mean_anion_shifts_from_fluorite_A": {"tetragonal_along_a": 0.363, "polar_along_c": 0.263, "antipolar_along_c": 0.262}, "mean_stress_in_the_plane_GPa": 3.8, "rms_shift_from_the_pure_phase_A": 0.13}, "r²SCAN": {"a_b_c_A": [5.37, 5.15, 5.114], "angles_deg": [89.7, 89.9, 90.0]}, "PBEsol": {"a_b_c_A": [5.337, 5.127, 5.084], "angles_deg": [89.7, 89.9, 90.0]}, "LDA": {"a_b_c_A": [5.291, 5.092, 5.041], "angles_deg": [89.8, 89.9, 90.0]}, "gap_eV": {"r²SCAN+rVV10": 3.81, "r²SCAN": 3.86, "PBEsol": 3.37, "LDA": 3.34, "HSE06": 4.87}, "lowest_sites_found": [{"what": "anion vacancy", "bonded_sites": ["La", "Zr", "Zr"], "nearest_dopant_A": 2.1}]}, "monoclinic (P2₁/c)": {"search": "PET-MAD relaxed 22 starts, of which 22 kept this phase, and r²SCAN+rVV10 refined 3.", "r²SCAN+rVV10": {"a_b_c_A": [5.353, 5.137, 5.255], "angles_deg": [98.5, 90.1, 90.0], "volume_per_cation_site_A3": 35.74, "by_element": {"La": {"coordination": 6.2, "bond_A": 2.373, "bader_charge_e": 2.14}, "Zr": {"coordination": 6.6, "bond_A": 2.15, "bader_charge_e": 2.68}, "O": {"coordination": 3.4, "bond_A": 2.155, "bader_charge_e": -1.34}}, "mean_stress_in_the_plane_GPa": 3.0}, "r²SCAN": {"a_b_c_A": [5.37, 5.15, 5.291], "angles_deg": [98.7, 90.1, 90.0]}, "PBEsol": {"a_b_c_A": [5.337, 5.127, 5.265], "angles_deg": [98.9, 90.0, 90.0]}, "LDA": {"a_b_c_A": [5.291, 5.092, 5.21], "angles_deg": [98.8, 90.0, 90.0]}, "gap_eV": {"r²SCAN+rVV10": 3.98, "r²SCAN": 4.02, "PBEsol": 3.51, "LDA": 3.48, "HSE06": 5.03}, "last_filled_and_first_empty_levels'_shifts_from_the_polar_phase_eV": {"HSE06": [-0.06, 0.1]}, "lowest_sites_found": [{"what": "anion vacancy", "bonded_sites": ["La", "Zr", "Zr"], "nearest_dopant_A": 2.1}]}, "antipolar orthorhombic (Pbca)": {"search": "PET-MAD relaxed 18 starts, of which 18 kept this phase, and r²SCAN+rVV10 refined 2.", "r²SCAN+rVV10": {"a_b_c_A": [5.353, 5.137, 5.028], "angles_deg": [90.4, 90.2, 90.0], "volume_per_cation_site_A3": 34.57, "by_element": {"La": {"coordination": 6.5, "bond_A": 2.397, "bader_charge_e": 2.14}, "Zr": {"coordination": 6.7, "bond_A": 2.153, "bader_charge_e": 2.68}, "O": {"coordination": 3.4, "bond_A": 2.157, "bader_charge_e": -1.35}}, "mean_stress_in_the_plane_GPa": 2.7}, "r²SCAN": {"a_b_c_A": [5.37, 5.15, 5.041], "angles_deg": [90.3, 90.2, 90.0]}, "PBEsol": {"a_b_c_A": [5.337, 5.127, 5.018], "angles_deg": [90.3, 90.2, 90.0]}, "LDA": {"a_b_c_A": [5.291, 5.092, 4.981], "angles_deg": [90.4, 90.2, 90.0]}, "gap_eV": {"r²SCAN+rVV10": 3.99, "r²SCAN": 4.04, "PBEsol": 3.53, "LDA": 3.5, "HSE06": 5.05}, "last_filled_and_first_empty_levels'_shifts_from_the_polar_phase_eV": {"HSE06": [-0.06, 0.13]}, "lowest_sites_found": [{"what": "anion vacancy", "bonded_sites": ["La", "Zr", "Zr"], "nearest_dopant_A": 2.0}]}, "tetragonal (P4₂/nmc)": {"search": "PET-MAD relaxed 1 start, of which 0 kept this phase, and r²SCAN+rVV10 refined 1.", "not_found": "In r²SCAN+rVV10 it distorted past our own limits for counting it as that phase. It ended 0.27 Å rms from the pure tetragonal phase, with 1 atom over 0.7 Å from its sites, and 37% of the way to the polar phase. That end lies at +6.0 meV per formula unit from the polar phase."}, "best-oriented polar": {"search": "PET-MAD relaxed 18 starts, of which 18 kept this phase, and r²SCAN+rVV10 refined 2.", "r²SCAN+rVV10": {"a_b_c_A": [5.353, 5.137, 5.065], "angles_deg": [89.8, 90.1, 90.0], "volume_per_cation_site_A3": 34.83, "by_element": {"La": {"coordination": 6.5, "bond_A": 2.399, "bader_charge_e": 2.14}, "Zr": {"coordination": 6.5, "bond_A": 2.146, "bader_charge_e": 2.68}, "O": {"coordination": 3.3, "bond_A": 2.151, "bader_charge_e": -1.35}}, "mean_stress_in_the_plane_GPa": 1.9}, "r²SCAN": {"a_b_c_A": [5.37, 5.15, 5.079], "angles_deg": [89.7, 90.1, 90.0]}, "PBEsol": {"a_b_c_A": [5.337, 5.127, 5.054], "angles_deg": [89.7, 90.1, 90.0]}, "LDA": {"a_b_c_A": [5.291, 5.092, 5.015], "angles_deg": [89.7, 90.1, 90.0]}, "gap_eV": {"r²SCAN+rVV10": 3.86, "r²SCAN": 3.9, "PBEsol": 3.41, "LDA": 3.39, "HSE06": 4.92}, "last_filled_and_first_empty_levels'_shifts_from_the_polar_phase_eV": {"HSE06": [-0.01, 0.04]}}, "non-polar orthorhombic (Pbcn)": {"not_found": "It wasn't found without stress, so it wasn't tried as a film."}}, "r²SCAN+rVV10_structure_of_the_polar_phase": {"cell_A": [[10.706, 0.0, 0.0], [0.0, 10.275, 0.0], [0.011, 0.039, 10.195]], "fractional_positions": {"La": "0.0061 0.0001 0.0053; 0.2457 0.4960 0.2490", "Zr": "0.0144 0.0085 0.4995; 0.9799 0.2478 0.2551; 0.9807 0.2446 0.7517; 0.0112 0.5103 0.9994; 0.0155 0.5086 0.5029; 0.9878 0.7404 0.2515; 0.9839 0.7377 0.7455; 0.2365 0.0137 0.2565; 0.2343 0.0040 0.7442; 0.2598 0.2322 0.9806; 0.2632 0.2392 0.5061; 0.2343 0.5087 0.7519; 0.2674 0.7443 0.9988; 0.2655 0.7449 0.5012; 0.5143 0.0082 0.0018; 0.5164 0.0057 0.5033; 0.5021 0.2370 0.2594; 0.4859 0.2430 0.7519; 0.5134 0.5107 0.9942; 0.5126 0.5122 0.4958; 0.4875 0.7488 0.2489; 0.4846 0.7424 0.7487; 0.7403 0.0084 0.2494; 0.7340 0.0074 0.7513; 0.7608 0.2471 0.0009; 0.7653 0.2428 0.5031; 0.7340 0.5142 0.2514; 0.7318 0.5084 0.7461; 0.7651 0.7379 0.9947; 0.7657 0.7450 0.4997", "O": "0.1486 0.1593 0.1327; 0.1119 0.1465 0.3770; 0.1346 0.1398 0.6233; 0.1227 0.1521 0.8656; 0.0526 0.4104 0.1786; 0.1715 0.4009 0.4478; 0.0637 0.4119 0.6892; 0.1880 0.4134 0.9474; 0.1292 0.6587 0.1193; 0.1132 0.6442 0.3794; 0.1383 0.6408 0.6247; 0.1122 0.6367 0.8706; 0.0759 0.9117 0.2091; 0.1895 0.9170 0.4401; 0.0664 0.9061 0.6781; 0.1919 0.9014 0.9151; 0.3892 0.1417 0.1242; 0.3691 0.1137 0.3758; 0.3888 0.1103 0.6248; 0.3655 0.1003 0.8723; 0.4141 0.3565 0.4055; 0.3142 0.3387 0.6825; 0.4257 0.3453 0.9253; 0.3948 0.6238 0.1181; 0.3721 0.6231 0.3795; 0.3847 0.6055 0.6263; 0.3636 0.6098 0.8733; 0.3252 0.8596 0.1685; 0.4325 0.8508 0.4233; 0.3222 0.8421 0.6740; 0.4393 0.8427 0.9242; 0.6381 0.1426 0.1289; 0.6185 0.1400 0.3815; 0.6378 0.1424 0.6294; 0.6074 0.1425 0.8795; 0.5414 0.4089 0.1717; 0.6702 0.4019 0.4196; 0.5640 0.4056 0.6700; 0.6749 0.4071 0.9219; 0.6378 0.6406 0.1243; 0.6143 0.6445 0.3739; 0.6340 0.6412 0.6218; 0.6148 0.6439 0.8719; 0.5720 0.9126 0.1780; 0.6830 0.9067 0.4245; 0.5686 0.9068 0.6757; 0.6832 0.9110 0.9292; 0.8767 0.1248 0.1364; 0.8630 0.1082 0.3810; 0.8875 0.1093 0.6263; 0.8514 0.1200 0.8702; 0.8045 0.3512 0.1766; 0.9242 0.3469 0.4286; 0.8159 0.3451 0.6752; 0.9321 0.3407 0.9313; 0.8836 0.6120 0.1234; 0.8622 0.6096 0.3732; 0.8838 0.6079 0.6230; 0.8598 0.5950 0.8728; 0.8281 0.8526 0.1658; 0.9323 0.8414 0.4302; 0.8154 0.8433 0.6743; 0.9239 0.8208 0.9142"}}, "run_times": ["one phase's search with PET-MAD, and its r²SCAN+rVV10 relaxations in our DFT code, 10 runs (95 atoms): 494 to 3,604 s each on 4 vCPUs (AMD EPYC).", "tighter r²SCAN+rVV10 relaxations of the phases in our DFT code, 5 runs (95 atoms): 63 to 85 s each on 8 vCPUs (AMD EPYC, AMD EPYC 9755).", "one phase's r²SCAN+rVV10 relaxations in our DFT code as a clamped film, with starts and steps from PET-MAD, 5 runs (95 atoms): 144 to 558 s each on 8 vCPUs (AMD EPYC, AMD EPYC 9755, Intel Xeon).", "r²SCAN+rVV10 single points in our DFT code, with a search for lower electronic states and Bader charges (95 atoms): 2,766 s on 8 vCPUs (Intel Xeon Platinum 8488C).", "the phases, bands and saddle relaxed again in r²SCAN, in our DFT code, with steps from PET-MAD (95 atoms): 1,317 s on 8 vCPUs (AMD EPYC 9755).", "tighter r²SCAN relaxations of the phases in our DFT code (95 atoms): 463 s on 8 vCPUs (Intel Xeon Platinum 8488C).", "r²SCAN single points in our DFT code, with a search for lower electronic states (95 atoms): 560 s on 8 vCPUs (AMD EPYC 9755).", "the phases, bands and saddle relaxed again in PBEsol, in our DFT code, with steps from PET-MAD (95 atoms): 1,246 s on 8 vCPUs (AMD EPYC 9755).", "tighter PBEsol relaxations of the phases in our DFT code (95 atoms): 127 s on 8 vCPUs (AMD EPYC 9755).", "PBEsol single points in our DFT code, with a search for lower electronic states (95 atoms): 143 s on 8 vCPUs (AMD EPYC 9755).", "the phases, bands and saddle relaxed again in LDA, in our DFT code, with steps from PET-MAD (95 atoms): 2,073 s on 8 vCPUs (Intel Xeon 6975P-C).", "tighter LDA relaxations of the phases in our DFT code (95 atoms): 233 s on 8 vCPUs (AMD EPYC 9755).", "LDA single points in our DFT code, with a search for lower electronic states (95 atoms): 393 s on 8 vCPUs (Intel Xeon Platinum 8488C).", "HSE06 single points in our DFT code, with a search for lower electronic states, 3 runs (95 atoms): 13 to 57 s each on one H100."]}